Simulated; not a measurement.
{"formula": "Mn2ZrF8·6H2O", "space_group": "C2/c", "property": "refractive index and optical absorption", "method": {"name": "r²SCAN+U+rVV10 by independent particles, moved to HSE06's gap, without excitons, local fields, phonons or spin–orbit coupling", "program": "dft", "known_error": "We have no test on magnets, and in our tests on 54 other crystals with direct gaps over 1.2 eV, it missed the refractive index measured below the gap by 3% on average."}, "notes": ["In a magnet one shift for all transitions is crude, and those within an ion's own shell, which colour many such crystals, are missing. Local fields would lower the index and the absorption most for light polarised perpendicular to its layers. In our tests on four layered semiconductors, that index less the one within the layers was 0.2 to 0.6 too high, so a large birefringence may be half the real one, and a small one many times too small or of the wrong sign.", "The onsets share the error of HSE06's gap. We have no test on such salts of divalent manganese, and in our tests on ten ionic halides without moments, to which it gave 4 to 6 eV, HSE06 was 1.1 to 2.6 eV narrower than the measured band gap.", "Coordinates of k are in the reciprocal axes of the conventional cell.", "The remaining notes are on the crystal's structure and ground state.", "In our tests on five chlorides and bromides, the gap in r²SCAN with a U was up to 1.5 eV too narrow. We have tested no fluoride, whose gap may be several eV too narrow.", "r²SCAN+U+rVV10 can choose the wrong magnetic order, or give one to a crystal that really has none."], "caution": "Some of these results are doubtful; see the notes after them.", "structure": {"cell": {"a": 11.174, "b": 8.061, "c": 12.487, "beta": 111.44}, "sites": [["Mn", "8f", 0.1784, 0.1101, 0.2131], ["Zr", "4e", 0, 0.7652, 0.25], ["O", "8f", 0.0384, 0.2996, 0.1075], ["O", "8f", 0.1868, 0.2231, 0.3678], ["O", "8f", 0.2001, 0.0222, 0.0572], ["H", "8f", 0.0495, 0.3104, 0.0332], ["H", "8f", 0.0624, 0.4075, 0.1463], ["H", "8f", 0.1073, 0.2397, 0.3829], ["H", "8f", 0.1297, 0.0267, 0.982], ["H", "8f", 0.2256, 0.4202, 0.9503], ["H", "8f", 0.2365, 0.325, 0.396], ["F", "8f", 0.0042, 0.0285, 0.8565], ["F", "8f", 0.0883, 0.3202, 0.9189], ["F", "8f", 0.1155, 0.4316, 0.7299], ["F", "8f", 0.1906, 0.1447, 0.7892]], "relaxed_in": "r²SCAN+U+rVV10 (U = 1.7 eV on Mn)", "starting_structure": "a calculated one from the Materials Project"}, "values": {"refractive_index_at_long_wavelengths": 1.5, "electronic_permittivity": 2.26, "refractive_index_at_589_nm": 1.51, "refractive_index_at_589_nm_by_polarisation": {"at 8° from c": 1.51, "along b": 1.51, "nearly perpendicular to the bc plane": 1.52}, "birefringence_at_long_wavelengths": 0.014, "birefringence_at_589_nm": 0.014, "abbe_number": 80, "onset_of_direct_absorption_at_1_per_μm_eV": 5.54, "onset_above_band_gap_eV": 0.02, "onset_of_direct_absorption_at_10_per_μm_eV": 8.73, "direct_absorption_at_589_nm_per_μm": 0, "efficiency_of_an_ideal_solar_cell_0.5_μm_thick_by_direct_absorption_percent": 0.0}, "ground_state": {"method": "r²SCAN+U+rVV10", "program": "dft", "energy_above_hull_meV_per_atom": 0, "magnetic_order": "antiferromagnetic"}, "notes_on_the_results": {"notes": ["Every transition is moved up by 1.29 eV, which makes the least direct gap 5.52 eV, as in HSE06. That is also its band gap.", "The transition across r²SCAN+U+rVV10's least direct gap, at the zone-boundary point k = (1, 0, 0), is weak: its Kane energy 2|p|²/m is 0.01 eV, as a mean over polarisations. That is summed over the 2 transitions within about 0.03 eV of the lowest. No transition at that point up to 3.0 eV higher has a mean Kane energy of 1 eV.", "Some polarisation reaches 1 per μm at 5.52 eV, but from 5.65 to 6.32 eV none does, and only at 6.89 eV do they all. The first polarisation lies at 24° from a and the last at 3° from c, 47° apart. In between, the strongest absorption falls back to 0.00 per μm, at 5.79 eV.", "Up to 13 eV, the mean ε₂, smoothed by 0.1 eV, has a peak of 2.6 at 11.4 eV.", "A weaker band lies below the main absorption, and the onset at 1 per μm may be either's."]}, "run_times": {"this_property": ["HSE06 single point with band energies (58 atoms, 15 k-points, bands at 6 k-points, spin-polarised): 2.8 min on 16 vCPUs (AMD EPYC).", "r²SCAN+U+rVV10 single point with independent-particle optics (58 atoms, 72 k-points, 36-point k-mesh for the optics, 309 bands, k·p interpolation between the k-points, spin-polarised): 2.9 min on 16 vCPUs (AMD EPYC).", "r²SCAN+U+rVV10 single point with independent-particle optics (58 atoms, 72 k-points, 1 k-point for the optics, 115 empty bands, spin-polarised): 3.2 min on 16 vCPUs (AMD EPYC).", "Together these used 2.4 vCPU-hours."]}}